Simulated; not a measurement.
{"formula": "CuNi3Se4", "space_group": "P-4m2", "property": "Bader charges", "method": {"name": "r²SCAN, with Bader's analysis of the density", "program": "our DFT code", "known_error": "In our tests on over 100 crystals, our DFT code's and VASP's mean charges of an element differed by 0.01 e in the median, and by about 0.3 e at most, in perchlorates, where our DFT code's match a calculation with all the electrons."}, "notes": ["Sites are numbered by element in the order of the structure's list, and are given only where an element's atoms differ by 0.05 e or more.", "A Bader charge is not an oxidation state: in a salt it's usually smaller, and in an alloy it also counts how the atoms share the space.", "Our own script averages the atoms' charges, and gives any maximum of the density on a bond between two like atoms of a non-metal or metalloid to those atoms.", "Electrons between the atoms, as in an electride, count as an atom's unless the density has a maximum there.", "The remaining notes are on the crystal's structure and ground state.", "Without a U, r²SCAN can turn an insulating sulfide or selenide with moments into a metal, as r²SCAN did GaV₄S₈ in our tests, though most such metals had no gap in HSE06 either."], "caution": "The crystal's structure or ground state is in some doubt; see the notes after the results.", "values": {"mean_charges_e": {"Cu": 0.48, "Ni": 0.45, "Se": -0.46}, "charges_of_unlike_sites_e": {"Ni1": 0.41, "Ni2": 0.47, "Se1": -0.5, "Se2": -0.42}, "mean_basin_volumes_Å3": {"Cu": 14.1, "Ni": 13.5, "Se": 24.5}}, "structure": {"cell": {"a": 3.775, "c": 10.706}, "sites": [["Cu", "1a", 0, 0, 0], ["Ni", "1d", 0, 0, 0.5], ["Ni", "2f", 0.5, 0.5, 0.2554], ["Se", "2g", 0, 0.5, 0.1331], ["Se", "2g", 0, 0.5, 0.6214]], "relaxed_in": "r²SCAN", "starting_structure": "a calculated one from the Alexandria database"}, "ground_state": {"method": "r²SCAN", "program": "our DFT code", "energy_above_hull_meV_per_atom": 93, "magnetic_order": "antiferromagnetic"}, "notes_on_the_results": {"notes": ["The remaining notes are on the crystal's structure and ground state.", "Only some starts reach its moments, and DFT often gives such a metal moments that the real one lacks, so this one's may not be real."]}, "run_times": {"this_property": ["Our DFT code, r²SCAN single point with Bader charges (16 atoms, 400 k-points, spin-polarised): 83 s on 16 vCPUs (AMD EPYC)."]}}